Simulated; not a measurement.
{"formula": "La2Pd4InSn3", "space_group": "P-4m2", "property": "orbital make-up of the electronic states", "method": {"name": "r²SCAN, with Löwdin's projections of the states", "program": "our DFT code", "known_error": "In our tests on 61 crystals, our DFT code and VASP agreed within 0.05 eV on a centre and 1 point on a share nine times in ten, but another choice of orbitals often changes a share by 10 to 60% of itself, and typically moves a centre by 0.1 eV, or by 0.3 for an early metal's d and 0.7 for a metal's p."}, "notes": ["Our DFT code projects the states on free atoms' orbitals, made orthogonal by Löwdin's method, and our own script averages over energy, so counts and shares are approximate.", "A shell's centre is the mean energy of the middle 80% of its filled states, over all its element's atoms, and its marks are the means around their 10% and 90% points. Its count includes its share of the bonds, so a formally empty shell has one too.", "Energies are from the Fermi level, and states are counted down to −12 eV, or −17 for La 5d, In 5s, In 5p, Sn 5s and Sn 5p. A shell may have gaps between its marks, so its centre is a mean and needn't be a level. Weight in a distant band can pull a mark far out, and the centre too.", "Densities of states are of both spins, and are converged to about 5%, except beside narrow peaks and in dips. Those at the Fermi level are averaged over about 0.1 eV, so beside a steep edge they take in its tail.", "The rest of the states lies in shells that aren't named, such as most elements' outer s, or in no orbital, as between the atoms. Most metals' empty p shells aren't projected on, so their neighbours' counts and shares take in part of that weight.", "The d shell of La is wide enough to take in part of the neighbours' states, so its weight in the filled states and at the Fermi level can be too high.", "The f shell of La is empty in the free atom, so its count is mixed in from other states, and its weight in the filled states and at the Fermi level depends much on the projection.", "These states are calculated without spin–orbit coupling, which would split In 5p and Sn 5p."], "structure": {"cell": {"a": 4.604, "c": 10.723}, "sites": [["La", "2g", 0, 0.5, 0.2424], ["Pd", "1a", 0, 0, 0], ["Pd", "1b", 0.5, 0.5, 0], ["Pd", "2g", 0, 0.5, 0.6309], ["In", "1c", 0.5, 0.5, 0.5], ["Sn", "1d", 0, 0, 0.5], ["Sn", "2g", 0, 0.5, 0.8737]], "relaxed_in": "r²SCAN", "starting_structure": "a calculated one from the Alexandria database"}, "values": {"filled_shells": {"La 5d": {"electrons_per_atom": 2.0, "centre_eV": -2.09, "lower_mark_eV": -6.4, "upper_mark_eV": -0.2}, "La 4f": {"electrons_per_atom": 0.1, "centre_eV": -1.68, "lower_mark_eV": -4.4, "upper_mark_eV": -0.2}, "Pd 4d": {"electrons_per_atom": 9.3, "centre_eV": -3.28, "lower_mark_eV": -4.4, "upper_mark_eV": -2.0}, "In 5s": {"electrons_per_atom": 1.1, "centre_eV": -5.77, "lower_mark_eV": -8.3, "upper_mark_eV": -1.6}, "In 5p": {"electrons_per_atom": 2.1, "centre_eV": -2.78, "lower_mark_eV": -7.2, "upper_mark_eV": -0.4}, "Sn 5s": {"electrons_per_atom": 1.3, "centre_eV": -7.7, "lower_mark_eV": -8.9, "upper_mark_eV": -2.7}, "Sn 5p": {"electrons_per_atom": 2.7, "centre_eV": -2.74, "lower_mark_eV": -4.9, "upper_mark_eV": -0.4}}, "states_at_the_fermi_level_per_eV_per_atom": 0.57, "mean_states_per_eV_per_atom_in_ranges_from_the_fermi_level": {"−1.5 to 0 eV": 0.59, "−0.3 to 0 eV": 0.58, "0 to 0.3 eV": 0.54, "0 to 1.5 eV": 0.45}, "shares_at_the_fermi_level_percent": {"La 5d": 32, "Sn 5p": 28, "Pd 4d": 19, "In 5p": 9, "La 4f": 3, "Sn 5s": 2, "In 5s": 1, "the rest": 6}, "states_at_the_fermi_level_per_eV_per_atom_of_its_element": {"La 5d": 0.92, "La 4f": 0.094, "Pd 4d": 0.27, "In 5s": 0.042, "In 5p": 0.51, "Sn 5s": 0.035, "Sn 5p": 0.54}}, "ground_state": {"method": "r²SCAN", "program": "our DFT code", "energy_above_hull_meV_per_atom": 0, "magnetic_order": "none"}, "notes_on_the_results": {"notes": ["Within 1.5 eV of the Fermi level the density of states, per eV and atom and averaged over about 0.1 eV, is highest (0.79) at −0.80 eV. Within 1.5 eV of the Fermi level it is lowest (0.36) at +1.35 eV."]}, "run_times": {"this_property": ["Our DFT code, r²SCAN single point with density of states (10 atoms, 256 k-points, 1,176-point k-mesh for the density of states): 35 s on 16 vCPUs (AMD EPYC)."]}}